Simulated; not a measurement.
{"formula": "KLaSiS4", "space_group": "P2_1/m", "property": "Bader charges", "method": {"name": "r²SCAN+rVV10, with Bader's analysis of the density", "program": "our DFT code", "known_error": "In our tests on over 100 crystals, our DFT code's and VASP's mean charges of an element differed by 0.01 e in the median, and by about 0.3 e at most, in perchlorates, where our DFT code's match a calculation with all the electrons."}, "notes": ["A Bader charge is not an oxidation state: in a salt it's usually smaller, and in an alloy it also counts how the atoms share the space.", "Our own script averages the atoms' charges, and gives any maximum of the density on a bond between two like atoms of a non-metal or metalloid to those atoms.", "The remaining notes are on the crystal's structure and ground state.", "The gap in r²SCAN+rVV10 is typically 20 to 30% too narrow, by our tests."], "values": {"mean_charges_e": {"K": 0.85, "La": 1.95, "Si": 2.71, "S": -1.38}, "mean_basin_volumes_Å3": {"K": 21.4, "La": 20.9, "Si": 5.4, "S": 32.3}}, "structure": {"cell": {"a": 6.564, "b": 6.571, "c": 8.604, "beta": 107.51}, "sites": [["K", "2e", 0.2218, 0.25, 0.4326], ["La", "2e", 0.267, 0.25, 0.9476], ["Si", "2e", 0.7103, 0.25, 0.8092], ["S", "2e", 0.8898, 0.25, 0.0619], ["S", "2e", 0.906, 0.25, 0.6564], ["S", "4f", 0.5002, 0.0024, 0.2317]], "relaxed_in": "r²SCAN+rVV10", "starting_structure": "a calculated one from the Materials Project"}, "ground_state": {"method": "r²SCAN+rVV10", "program": "our DFT code", "energy_above_hull_meV_per_atom": 0, "magnetic_order": "none"}, "run_times": {"this_property": ["Our DFT code, r²SCAN+rVV10 single point with Bader charges (14 atoms, 120 k-points): 14 s on 16 vCPUs (AMD EPYC)."]}}